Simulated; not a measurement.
{"formula": "K8Bi2Se", "space_group": "Immm", "property": "lattice thermal conductivity", "of": {"temperature_K": 600}, "method": {"name": "the phonons' Boltzmann equation with three-phonon, four-phonon and isotope scattering, and wave-like tunnelling between branches, on forces from r²SCAN+rVV10", "program": "The DFT code, phono3py 4.13 and FourPhonon 1.3, with our own scripts for the force constants", "known_error": "In our tests near 300 K, some in PBEsol, crystals that were too anharmonic for this method or had imaginary modes came out at 0.3 to 4 times the measured value."}, "notes": ["The crystal is taken as perfectly ordered, and any mixing of its elements on one kind of site, as in a solid solution, would usually lower the conductivity, and greatly if their masses differ widely.", "An element's sites are numbered in the order in which the structure lists them.", "Wavevectors q are in the reciprocal axes of the conventional cell.", "The vibrations are calculated without spin–orbit coupling, which can shift them with such heavy atoms.", "The remaining notes are on the crystal's structure and ground state.", "The ground state's two gaps alone don't show whether spin–orbit coupling has inverted the bands.", "Without spin–orbit coupling, the gap in r²SCAN+rVV10 of a compound of Pb, Bi or Po can be far wider than the real one, as it is in PbTe and Bi₂Te₃.", "With spin–orbit coupling a gap in r²SCAN+rVV10 is usually too narrow, unless the bands are inverted, so it needn't be nearer the real one than the gap without."], "caution": "Some of these results are doubtful; see the notes after them.", "values": {"conductivity_W_per_m_K": null}, "structure": {"cell": {"a": 5.989, "b": 7.945, "c": 18.124}, "sites": [["K", "4g", 0, 0.2562, 0], ["K", "4i", 0, 0, 0.2], ["K", "8l", 0, 0.2464, 0.3592], ["Bi", "4j", 0.5, 0, 0.3242], ["Se", "2b", 0, 0.5, 0.5]], "relaxed_in": "r²SCAN+rVV10", "starting_structure": "a calculated one from the Alexandria database"}, "ground_state": {"method": "r²SCAN+rVV10", "program": "dft", "energy_above_hull_meV_per_atom": 21, "magnetic_order": "none"}, "notes_on_the_results": {"notes": ["The conductivity isn't settled, since in displacements as large as thermal motion's at 600 K the cubic forces are 36.9% of the harmonic ones, and we trust force constants of the lattice at rest only up to 30%. The fitted force constants give no imaginary phonon.", "Its phonons' widths are on average 44.3% of their frequencies, counting none as over 100%, where we trust this perturbation theory only up to 8%. Without four-phonon scattering, whose calculated rates are unsure once they are so high, the mean width would be 27.5%. The solution itself came to 0.20 W/(m K), as a mean over directions. That and the figures below may be far off, and count as no values. In our tests, crystals that were too anharmonic mostly came out at 0.4 to 0.9 times their measured conductivities, but CuI at 4 times. The force constants were fitted to the forces in 126 randomly displaced supercells, with Born charges found by perturbation theory with r²SCAN.", "By direction, the solution came to 0.20 W/(m K) along a, 0.19 along b and 0.20 along c.", "The heat capacity is 1.05 MJ/(m³ K). In displacements as large as classical thermal motion's, the cubic forces are 37% of the harmonic ones. The strongest bonds set that figure, which says little of a loosely held atom. Over all the modes, most of which carry little heat, the phonons' widths are on average 44.3% of their frequencies, and would be 27.5% without four-phonon scattering. Four-phonon collisions make 37% of the scattering of those that carry the heat.", "Half of the heat is carried by phonons below 24 cm⁻¹, and nine tenths below 118, in a spectrum that reaches 165. Half is carried by free paths of over 1.1 nm, in modes that hold 1.0% of the heat capacity. Half is carried by phonons that are faster than 1.4 km/s, and half by those that live longer than 0.74 ps. These medians follow whichever modes still carry the heat, so more scattering can raise them.", "By frequency, in steps of 20 cm⁻¹ from zero, the shares of the heat are 44, 19, 8, 7, 5, 7 and 6%, with 3% above 140. By branch, counted from the lowest at each wavevector, the first 6 carry 27, 18, 15, 2, 3 and 2%, and the other 27 together 33%.", "These are the 8 modes with the largest shares of the heat on this mesh of 702 wavevectors, each with its number of equivalent wavevectors, its frequency, speed and lifetime, and their joint share: branch 1 at q = (1/13, 0, 0), ×2, 6 cm⁻¹, 1.5 km/s, 43 ps, 6.4%; branch 1 at q = (0, 0, 1/3), ×2, 9 cm⁻¹, 1.4 km/s, 18 ps, 4.0%; branch 3 at q = (1/13, 0, 0), ×2, 13 cm⁻¹, 3.0 km/s, 4.7 ps, 2.9%; branch 3 at q = (0, 1/9, 0), ×2, 12 cm⁻¹, 2.6 km/s, 3.7 ps, 2.0%; branch 3 at q = (0, 0, 1/3), ×2, 15 cm⁻¹, 2.4 km/s, 2.9 ps, 1.9%; branch 2 at q = (0, 1/9, 1/3), ×4, 13 cm⁻¹, 1.6 km/s, 4.1 ps, 1.8%; branch 1 at q = (1/13, 1/9, 0), ×4, 10 cm⁻¹, 1.5 km/s, 5.2 ps, 1.6%; branch 3 at q = (1/13, 0, 1/3), ×4, 19 cm⁻¹, 2.4 km/s, 1.7 ps, 1.6%. The modes nearest Γ also stand for the longer waves that the mesh misses, so their shares, and those of the lowest frequencies, depend on the mesh. The four-phonon rates are sampled at random, so the lifetime and share of a mode that is scattered mostly that way can be far off.", "It would be 22% higher without four-phonon scattering, the same with one isotope of each element, and the same by relaxation times. Tunnelling between modes gives 70% of it, or 0.14 W/(m K), which is left out of the shares of the heat above. Our own correction for the longest sound waves, which phono3py's mesh samples poorly, gives 4% of the conductivity. In grains of 100 nm, whose walls scatter every phonon, it is 0.19 W/(m K), or 95% as much. That includes 0.14 W/(m K) of tunnelling, which was calculated again with the walls' scattering added to the modes' widths. Of the heat in those grains, tunnelling aside, half is carried below 26 cm⁻¹ and nine tenths below 119, and the lowest three branches carry 57%. With tunnelling, the conductivity within such a grain is 0.20 W/(m K) along a, 0.18 along b and 0.20 along c. Tunnelling isn't calculated again for the mean values without four-phonon scattering and with one isotope of each element, but is held at 0.14 W/(m K).", "By the fitted force constants, the lowest optical mode at Γ is 25 cm⁻¹, with 100% of its kinetic energy on K (57% on K3 and 36% on K2); and the lowest mode of the waves that double the cell, at the zone-boundary point q = (0, 0, 1), is 23 cm⁻¹, moving the atoms mostly along a, with 67% of its kinetic energy on Bi and 33% on K (17% on K2 and 16% on K3). Under 40 cm⁻¹ the fit can be off by tens of cm⁻¹, and can hide a weak instability. A mode can be low because its atoms are heavy, so these shares needn't show which atom is held most loosely.", "At 600 K its phonons are strongly damped. Heat then also shifts their frequencies, which is left out, and can change the value by a third or more.", "A separate calculation of its harmonic spectrum, by frozen waves, found no imaginary mode at its own wavevectors."]}, "run_times": {"this_property": ["Drawing of randomly displaced supercells: 1 s on 4 vCPUs (AMD EPYC).", "r²SCAN+rVV10 single point, 130 runs: from 6 s (44 atoms, 4 k-points) to 45 s (55 atoms, 4 k-points) on 16 vCPUs, summing to 39 min.", "r²SCAN DFPT permittivity and Born charges with their ground state (11 atoms, 96 k-points, further k-points of its own for the field's response): 1.7 min on 16 vCPUs (Intel Xeon).", "phono3py and FourPhonon, phonon Boltzmann transport with three-phonon scattering and randomly sampled four-phonon processes, after a fit of force constants to given forces (11 atoms, 702 three-phonon q-points): 4.5 min on 16 vCPUs (AMD EPYC).", "Together these used 12 vCPU-hours."]}}